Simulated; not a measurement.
{"formula": "Mg2ZnS3", "space_group": "Cc", "property": "point defect", "of": {"defect": "Mg on Zn's site"}, "method": {"name": "HSE06 supercell at one k-point, with the atoms held where r²SCAN left them after a search in PBEsol, and corrected for its size", "program": "VASP 6.6.1, with our DFT code for the band gap and the permittivities, and pydefect 0.10.1 for the correction"}, "notes": ["VASP then ran HSE06 on one of the defect's structures and on the perfect cell, with the atoms held. Those are the states that were stable in r²SCAN or might become so, and the hybrid hasn't tested any other charge. The valence-band top is the perfect cell's highest level, moved by r²SCAN's step from its k-point to the true top, and the gap of 4.1 eV is HSE06's by our DFT code.", "An electron that might trap itself beside it wasn't sought. Only the nearest neighbours are listed, so longer bonds may be left out.", "The remaining notes are on the crystal's structure and ground state.", "The gap in r²SCAN is typically 20 to 30% too narrow, by our tests."], "caution": "Some of these results are doubtful; see the notes after them.", "values": {"host_band_gap_eV": 4.1, "stable_charges": [0], "transition_levels": []}, "structure": {"cell": {"a": 6.821, "b": 11.833, "c": 6.811, "beta": 109.32}, "sites": [["Mg", "4a", 0, 0.0836, 0], ["Mg", "4a", 0.001, 0.2529, 0.5003], ["Zn", "4a", 0.0017, 0.4187, 0.0016], ["S", "4a", 0.3662, 0.4156, 0.1202], ["S", "4a", 0.3795, 0.2439, 0.6211], ["S", "4a", 0.3816, 0.0777, 0.1346]], "relaxed_in": "r²SCAN", "starting_structure": "a calculated one from the Alexandria database"}, "ground_state": {"method": "r²SCAN", "program": "our DFT code", "energy_above_hull_meV_per_atom": 31, "magnetic_order": "none"}, "notes_on_the_results": {"notes": ["Charges from +2 to −2 were calculated, in a supercell of 48 atoms whose images lie 10.4 Å apart. There, at one mean-value k-point, away from Γ, VASP relaxed 17 defect structures with PBEsol, and then, with r²SCAN, the best at each charge that the defect held. A relaxation stops, often at its first step in the second functional, once it is predicted to gain under 4 meV more in the first or 8 meV in the second, and that gain is counted. One that runs out of steps may have up to 50 meV left. The size correction (after Kumagai and Oba) uses a static permittivity of 7.0.", "The defect is neutral at every Fermi level, with no level found in the gap. No positive state was found to be stable in the gap. No negative state was found to be stable in the gap.", "Counting from the valence-band top, the study from r²SCAN's energies, in the same gap, has no level in the gap.", "At a charge of 0, it has 4 S at 2.45 Å, where Zn had 4 S at 2.35 Å.", "HSE06 often makes so wide a gap too narrow, by a few tenths of an eV or, in the widest, by over 2 eV, so levels may lie further from one edge or both than is given, and one just inside the true gap may be missed."], "on_the_method": {"known_error": "This sort of defect wasn't checked systematically, but donors' levels deeper than 0.1 eV were 0.3 eV from measured ones on average, and anion vacancies' 0.5 eV."}}, "run_times": {"this_property": ["Our DFT code, r²SCAN single point (12 atoms, 36 k-points): 10 s on 4 vCPUs (Intel Xeon Platinum 8488C).", "Our DFT code, HSE06 single point with band energies (12 atoms, 3×3×3 k-mesh, bands at 2 k-points): 57 s on 16 vCPUs (AMD EPYC).", "Our DFT code, r²SCAN single point with band energies (12 atoms, 80 k-points, bands at 4 k-points): 16 s on 4 vCPUs (Intel Xeon 6975P-C).", "Our DFT code, r²SCAN DFPT Γ-point phonons, permittivity and Born charges with their ground state (12 atoms, 36 k-points, further k-points of its own for the field's response): 44 s on 16 vCPUs (AMD EPYC).", "pydefect, finite-size charge corrections, 18 runs: 2 to 6 s each on 4 vCPUs (AMD EPYC), summing to 58 s.", "Its runs, timed or not, include those on the perfect crystal, and the semilocal search for the defect's structures."]}}